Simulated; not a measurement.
{"formula": "CaSe", "space_group": "Fm-3m", "property": "the elastic constants, and the bulk, shear and Young's moduli", "method": {"name": "small strains, starting from the crystal as relaxed in revPBE", "program": "our DFT code", "run_in": "revPBE", "as_run": ["Our DFT code strained the relaxed crystal, in revPBE."], "in_general": "The cell is strained slightly along each independent direction, its atoms are relaxed, and the elastic constants are read from the stresses, in the ground state's own method and magnetic order. The moduli are Hill's means for a dense polycrystal at 0 K. They say how a perfect crystal gives at first, and nothing of when it yields or breaks. Our DFT code, VASP or ABINIT gives the forces and stresses, and our own scripts fit the constants to them. Outside our DFT code they also relax the atoms, and they correct VASP's stress for its cutoff."}, "notes": ["Our DFT code strained the relaxed crystal, in revPBE."], "values": {"bulk_modulus_in_GPa": 44, "shear_modulus_in_GPa": 30, "Young's_modulus_in_GPa": 74}, "structure": {"cell": {"a": 6.021}, "sites": [["Ca", "4a", 0, 0, 0], ["Se", "4b", 0.5, 0.5, 0.5]], "relaxed_in": "revPBE", "starting_structure": "a measured one from the Crystallography Open Database"}, "notes_on_the_results": {"notes": ["Elastic constants in GPa (atoms relaxed under strains of about 1%): C₁₁ = 93.8, C₁₂ = 19.3, C₄₄ = 26.4.", "A polycrystal, by Hill's mean: bulk modulus 44.1 GPa, shear modulus 30.3 GPa, Young's modulus 74.0 GPa, Poisson's ratio 0.22."]}, "run_times": {"this_calculation": ["Our DFT code, revPBE relaxation in a fixed cell for the elastic constants, 2 runs (2 atoms, 7×7×7 k-mesh, 1 step): 1 to 2 s each on 4 vCPUs (Intel Xeon)."]}}